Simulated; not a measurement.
{"formula": "Sc2Fe6Ge3", "space_group": "P-62m", "property": "band gap", "method": {"name": "HSE06, without phonons or spin–orbit coupling", "program": "dft", "known_error": "In our tests HSE06 closed several narrow gaps, of up to 0.3 eV, and an optical one of 0.75 eV. A zero can also be false where the real crystal has a lower symmetry."}, "notes": ["The remaining notes are on the crystal's structure and ground state.", "r²SCAN puts the magnetic metals Cr, Fe and Co too low in energy beside many of their compounds, so one that has been made can seem unstable, most of all where that element is among its competing phases.", "r²SCAN can give a metal moments that are too large, or that the real one lacks, and can choose the wrong order."], "caution": "The crystal's structure or ground state is in some doubt; see the notes after the results.", "structure": {"cell": {"a": 6.925, "c": 3.96}, "sites": [["Sc", "2c", "1/3", "2/3", 0], ["Fe", "3f", 0.196, 0, 0], ["Fe", "3g", 0.7598, 0, 0.5], ["Ge", "3g", 0.4104, 0, 0.5]], "relaxed_in": "r²SCAN", "starting_structure": "a calculated one from the Alexandria database"}, "values": {"band_gap_eV": 0.0}, "ground_state": {"method": "r²SCAN", "program": "dft", "energy_above_hull_meV_per_atom": 120, "band_gap_eV": 0.0, "magnetic_order": "antiferromagnetic"}, "notes_on_the_results": {"notes": ["The remaining notes are on the crystal's structure and ground state.", "In its magnetic order, a distortion strains the crystal by up to 0.5% and shifts atoms by up to 0.05 Å, which is averaged out in the structure that is given."]}, "run_times": {"this_property": ["HSE06 single point with band energies (22 atoms, 48 k-points, bands at 6 k-points, spin-polarised): 2.3 min on 32 vCPUs (AMD EPYC).", "HSE06 single point (22 atoms, 48 k-points, spin-polarised): 79 s on 16 vCPUs (AMD EPYC).", "Together these used 95 vCPU-minutes."]}}